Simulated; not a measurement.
{"fragment": "CH2CO", "formula": "C2H2O", "face": "Ru(10-15)", "about": "Part of a network of reactions for the thermal atomic layer deposition of Ru on itself. The slab was cut from the crystal at rev-vdW-DF2's lattice (a = 2.711, c = 4.276 Å), and is 7.2 Å thick, with its lowest 50% of atoms held. It has narrow (0001) terraces, between steps of both close-packed sorts. In rev-vdW-DF2's tests of this slab with Cl, CO and an adatom, a finer k-mesh than the energies' moved an energy of adsorption by up to 0.01 eV (0.6%), a wider cell (where the site was the same) by 0.01 eV (0.6%), and more held layers by 0.13 eV (7.0%), where the percentages are of those energies' mean size.", "method": "Plane-wave PAW DFT. rev-vdW-DF2 made the structures and vibrations, from starts that learned potentials proposed, and r²SCAN+rVV10, optB88-vdW and RPBE are single points on those structures. optB88-vdW is close kin to rev-vdW-DF2, so their agreement shows little, and RPBE has no dispersion, so it binds large fragments too weakly. A star marks what is adsorbed. Each fragment is alone in its cell on a clean face, where a film that grows is crowded and rough. Energies are electronic, with no zero-point energy unless they say so. The slab is Ru80, with its lowest 40 atoms held, in a cell of 1.35 nm² by 22.5 Å, with a dipole correction. Its k-mesh is 2×2 shifted for structures and 3×3 for energies, which are extrapolated from a Gaussian smearing of 0.2 eV. Each energy had a search for lower electronic states. rev-vdW-DF2's also tested for a magnet, and the other methods have spin only where it found one. Free molecules and solids were relaxed in rev-vdW-DF2 too, in cells and meshes of their own, and each method has one cutoff for them and the slab. Atoms count as bonded within 1.22 times the sum of their covalent radii plus 0.1 Å, and hollows of different stacking aren't told apart. Wavenumbers are with the slab held still, so by the reduced mass the stretch of a bond to one of its atoms is too low, by up to about half where that atom is much the lighter.", "search": "The learned potential PET-MAD relaxed 112 starts, which were made by docking it at random sites. It then tried 64 changes to the lowest. Another learned potential relaxed 144 more starts. DFT relaxed 5 of the proposed structures.", "known_errors": ["Against 9 binding energies of H, O and small molecules on Ru, Rh and Ir, derived from measurements, the mean absolute error was 0.33 eV (29% of the mean size) in rev-vdW-DF2, 0.49 (43%) in r²SCAN+rVV10, 0.33 (29%) in optB88-vdW and 0.29 (25%) in RPBE. In rev-vdW-DF2, all of them were too strong. RPBE's error is mostly that of NH₃ and two alkanes, which it binds too weakly or not at all. In rev-vdW-DF2, 7 differences between them of over 0.2 eV (0.61 on average) were 25% off, and 100% had the right sign. So rev-vdW-DF2 missed our pass mark (0.2 eV and 25%, with differences under 50% off and 85% right in sign). Trends between faces are barely tested. No measured case had a halogen, a precursor or a large ligand, or was on Mo or a compound.", "A random 75 early fragments were searched again, about three times as hard and from another seed. In rev-vdW-DF2 that found a state over 0.1 eV lower (3% of a mean formation energy) in 6 of them, by at most 0.8 eV. The larger ones among them had had about 50 to 65 starts on PET-MAD, where later ones have 112."], "first_starts_that_became_something_else_on_PET-MAD": {"CH2* + CO*": 2, "CHCO* + H*": 1}, "adsorption_energy_eV": {"reaction": "CH2CO(g) → CH2CO*", "rev-vdW-DF2": -2.38, "r²SCAN+rVV10": -2.7, "optB88-vdW": -2.29, "RPBE": -1.27, "range": "1.43 eV, 66% of their mean size (0.41 eV without RPBE)", "signs": "agree"}, "formation_energy_eV": {"reaction": "2 CH4(g) + H2O(g) → CH2CO* + 4 H2(g)", "rev-vdW-DF2": 1.48, "r²SCAN+rVV10": 1.59, "optB88-vdW": 1.49, "RPBE": 2.68, "range": "1.20 eV, 66% of their mean size (0.11 eV without RPBE)", "signs": "agree"}, "desorption": {"about": "Whole, by detailed balance with an ideal gas, assuming that every collision sticks with no barrier, on 15 sites a nm². It may react sooner. The adsorbate's atoms vibrate harmonically on a rigid slab, with imaginary modes and those under 50 cm⁻¹ raised to that, which understates the entropy of what is loosely bound.", "°C": [200, 300, 400], "rev-vdW-DF2_zero_point_change_on_adsorbing_eV": 0.07, "free_energy_of_adsorption_at_10_Pa_eV": {"rev-vdW-DF2": [-1.0, -0.72, -0.44], "r²SCAN+rVV10": [-1.32, -1.04, -0.76], "optB88-vdW": [-0.9, -0.62, -0.35], "RPBE": [0.11, 0.39, 0.67]}, "log10_rate_constant_per_s": {"rev-vdW-DF2": [-6.6, -2.3, 0.7], "r²SCAN+rVV10": [-10.0, -5.1, -1.7], "optB88-vdW": [-5.5, -1.4, 1.4], "RPBE": [5.3, 7.5, 9.0], "range": [15.3, 12.6, 10.7], "range_without_RPBE": [4.5, 3.7, 3.1]}}, "in_rev-vdW-DF2": {"bonded": "C to 1 Ru; C to 2 Ru; O to 2 Ru", "bonds_to_the_slab_Å": {"C1–Ru(s)": [2.19], "C4–Ru(s)": [2.06, 2.22], "O5–Ru(s)": [2.14, 2.17]}, "own_bonds_Å": {"C1–H2": 1.1, "C1–H3": 1.09, "C1–C4": 1.43, "C4–O5": 1.36}, "bader_charge_e": -0.79, "bader_charges_e": {"C1": -0.16, "H2": 0.05, "H3": 0.05, "C4": 0.29, "O5": -1.01}, "work_function_eV": {"clean": 4.87, "with_it": 4.78}, "d_band_centre_of_the_bonded_atoms_when_clean_eV": -1.42, "largest_move_of_a_slab_atom_Å": 0.09, "wavenumbers_cm-1": "176 231 274 332 358 452 567 669 849 881 1054 1213 1388 2986 3085", "poses_and_their_eV_above_it_on_the_structures_mesh": [["C to 1 Ru; C to 2 Ru; O to 2 Ru", 0.0], ["C to 1 Ru; C to 3 Ru; O to 2 Ru", 0.12], ["C to 1 Ru; C to 2 Ru; O to 2 Ru", 0.15], ["C to 1 Ru (×2); O to 1 Ru", 0.23], ["C to 1 Ru; C to 2 Ru; O to 1 Ru", 0.48]], "structure_Å": "C1 0.00 0.00 1.53; H2 0.32 0.54 2.43; H3 -0.31 -1.04 1.68; C4 -0.61 0.74 0.48; O5 -0.73 2.09 0.59; Ru(s) 1.46 0.14 -0.10; Ru(s) -0.89 -0.07 -1.40; Ru(s) -1.20 2.63 -1.46; Ru(s) 1.13 2.86 -0.15"}, "run_times": ["a search for a fragment's poses with the learned potential PET-MAD (85 atoms): 430 s on 16 vCPUs (Intel Xeon).", "relaxations with a learned potential, and not DFT (85 atoms): 23 s on one shared H100.", "rev-vdW-DF2 relaxation of a slab, 6 runs (80 to 85 atoms): 45 to 865 s each on 16 vCPUs (AMD EPYC, Intel Xeon).", "rev-vdW-DF2 single point on a slab, with a search for lower electronic states, 3 runs (80 to 85 atoms): 29 to 498 s each on 16 vCPUs (AMD EPYC).", "r²SCAN+rVV10 single point on a slab, with a search for lower electronic states, 2 runs (80 to 85 atoms): 156 to 319 s each on 16 vCPUs (AMD EPYC).", "optB88-vdW single point on a slab, with a search for lower electronic states, 2 runs (80 to 85 atoms): 54 to 97 s each on 16 vCPUs (AMD EPYC).", "RPBE single point on a slab, with a search for lower electronic states, 2 runs (80 to 85 atoms): 37 to 73 s each on 16 vCPUs (AMD EPYC).", "rev-vdW-DF2 force constants of an adsorbate by finite differences in the DFT code (85 atoms): 646 s on 16 vCPUs (AMD EPYC)."]}